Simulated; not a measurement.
{"formula": "Mg5AuIn", "space_group": "P4/mmm", "property": "plasma frequency and Fermi velocity", "method": {"name": "r²SCAN", "program": "The DFT code and BoltzTraP2 26.3.1", "known_error": "In our tests on 28 metals, its plasma frequencies missed the measured ones by 13% in the median and were mostly too high, most of all in the magnets Fe and FeSn, at 1.7 and 2.6 times the measured."}, "notes": ["BoltzTraP2 interpolated the bands from 320 irreducible k-points. The sums over the Fermi surface are at 300 K, without spin–orbit coupling. The plasma frequency is Drude's, unscreened. All electrons are taken to have one mean free path λ, which isn't calculated. Correlations that make electrons heavier are left out."], "values": {"plasma_frequency_eV": 5.92, "rms_fermi_velocity_1e5_m_per_s": 9.7, "resistivity_times_mean_free_path_1e-16_ohm_m2": 14.3, "lowest_plasma_frequency_eV": 5.22, "highest_plasma_frequency_eV": 6.25, "resistivity_times_mean_free_path_along_best_axis_1e-16_ohm_m2": 12.9, "resistivity_times_mean_free_path_along_worst_axis_1e-16_ohm_m2": 18.0}, "structure": {"cell": {"a": 4.611, "c": 7.126}, "sites": [["Mg", "1a", 0, 0, 0], ["Mg", "4i", 0, 0.5, 0.2904], ["Au", "1b", 0, 0, 0.5], ["In", "1c", 0.5, 0.5, 0]], "relaxed_in": "r²SCAN", "starting_structure": "a calculated one from the Alexandria database"}, "ground_state": {"method": "r²SCAN", "program": "dft", "energy_above_hull_meV_per_atom": 1, "magnetic_order": "none"}, "notes_on_the_results": {"notes": ["The plasma frequency is 6.25 eV in the ab plane and 5.22 along c, with a root mean square of 5.92. On their own k-mesh, these sums have 0.31 states per eV and atom at the Fermi level.", "The resistivity times λ is 12.9 × 10⁻¹⁶ Ω m² in the ab plane and 18.0 along c, with a harmonic mean of 14.3."]}, "run_times": {"this_property": ["r²SCAN single point with band energies, 2 runs (7 atoms, 294 k-points): 11 s (bands at 60 k-points) and 15 s (bands at 144 k-points) on 4 vCPUs (AMD EPYC).", "r²SCAN single point with band energies, 3 runs (7 atoms, 294 k-points, bands at 320 k-points): 11 to 20 s each on 16 vCPUs (AMD EPYC), summing to 47 s.", "BoltzTraP2, band interpolation and Boltzmann transport, 3 runs (7 atoms, 5 bands): from 13 s (320 irreducible k-points) to 18 s (144 irreducible k-points) on 4 vCPUs (AMD EPYC), summing to 46 s.", "Together these used 17 vCPU-minutes."]}}